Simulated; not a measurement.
{"formula": "ZrNb2Pd9", "space_group": "I4/mmm", "property": "electric field gradients and quadrupole couplings", "method": {"name": "r²SCAN", "program": "our DFT code", "known_error": "In our tests on 74 crystals, 83 quadrupole couplings of various elements lay typically 10% from the measured ones, and within 25% four times in five, though small ones can be far off."}, "notes": ["The gradients are for atoms at rest. Vzz is the tensor's principal value of largest size. A coupling is the size of eQVzz/h, for the isotope's tabulated quadrupole moment Q (Stone, IAEA, INDC(NDS)-0833, 2021). A site's number counts its element's sites in the structure's order."], "caution": "Some of these results are doubtful; see the notes after them.", "values": {"sites": {"Zr": {"Vzz_1e21_V_per_m2": -4.3, "asymmetry": 0.0, "isotope": "91Zr", "quadrupole_coupling_size_MHz": 18.3, "highest_NQR_line_MHz": 5.48}, "Nb": {"Vzz_1e21_V_per_m2": -3.45, "asymmetry": 0.0, "Vzz_axis": "along c", "isotope": "93Nb", "quadrupole_coupling_size_MHz": 26.7, "highest_NQR_line_MHz": 4.45}, "Pd1": {"Vzz_1e21_V_per_m2": -17.7, "asymmetry": 0.0, "isotope": "105Pd", "quadrupole_coupling_size_MHz": 282, "highest_NQR_line_MHz": 84.5}, "Pd2": {"Vzz_1e21_V_per_m2": 1.95, "asymmetry": 0.0, "isotope": "105Pd", "quadrupole_coupling_size_MHz": 31.1, "highest_NQR_line_MHz": 9.33}, "Pd3": {"Vzz_1e21_V_per_m2": -13.3, "asymmetry": 0.0, "isotope": "105Pd", "quadrupole_coupling_size_MHz": 213, "highest_NQR_line_MHz": 63.8}, "Pd4": {"Vzz_1e21_V_per_m2": 3.82, "asymmetry": 0.26, "isotope": "105Pd", "quadrupole_coupling_size_MHz": 60.9, "highest_NQR_line_MHz": 18.0}}}, "structure": {"cell": {"a": 3.928, "c": 24.176}, "sites": [["Zr", "2a", 0, 0, 0], ["Nb", "4e", 0, 0, 0.3331], ["Pd", "2b", 0, 0, 0.5], ["Pd", "4d", 0, 0.5, 0.25], ["Pd", "4e", 0, 0, 0.1683], ["Pd", "8g", 0, 0.5, 0.0864]], "relaxed_in": "r²SCAN", "starting_structure": "a calculated one from the Materials Project"}, "ground_state": {"method": "r²SCAN", "program": "our DFT code", "energy_above_hull_meV_per_atom": 17, "magnetic_order": "none"}, "notes_on_the_results": {"notes": ["By Löwdin's projections, Nb's d orbitals hold 4.05 electrons, and dxy + dx²−y² − (dxz + dyz)/2 − dz² is −0.12, with z along the axis of Vzz. These counts move charge from anions to cations, so they compare only between sites with like neighbours, and to about 0.03 electron. A positive imbalance makes Vzz more positive, but uneven p orbitals, which aren't counted, often outweigh it.", "The gradient at Pd1, Pd2, Pd3 and Pd4 is what is left of large parts that cancel. In our repeats of gradients over 0.3 × 10²¹ V/m² that passed our other checks, our DFT code's and VASP's sizes differed by over a quarter at 3 of 36 sites of Pd and 12 of 55 of Pt.", "At Zr, Pd1, Pd2, Pd3 and Pd4, a coarser mesh of k-points may change the gradient by up to a quarter, or by 0.04 × 10²¹ V/m² where it is small."]}, "run_times": {"this_property": ["Our DFT code, r²SCAN single point with electric field gradients (12 atoms, 1,024 k-points): 18 s on 16 vCPUs (Intel Xeon).", "Our DFT code, r²SCAN single point with electric field gradients (12 atoms, 484 k-points): 38 s on 4 vCPUs (AMD EPYC).", "Our DFT code, r²SCAN single point (12 atoms, 484 k-points): 25 s on 4 vCPUs (AMD EPYC).", "Together these used 9.0 vCPU-minutes."]}}